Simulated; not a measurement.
{"formula": "Sc2ZrNbN4", "space_group": "P2/m", "property": "relaxed structure and formation energy", "method": {"name": "r²SCAN", "program": "dft", "known_error": "On compounds other than oxides and halides in our tests, it missed measured formation enthalpies by 0.06 eV per atom and volumes by 1.6% on average. Its competing phases and elements may have used any of our builds. Put on one zero, their energies agreed within 0.13 meV per atom in nine of ten, but about one magnetic run in fifty ended in another state."}, "notes": ["A learned potential took the relaxation's first steps, and DFT finished it. No distortion of lower symmetry was looked for, except any that an order of spins or orbitals brings, so the crystal may be unstable against one.", "The hull is built from a list of measured and predicted phases of these elements, in the same method. Most of those were relaxed by a learned potential and then loosely by DFT, which in a few left the potential's cell as it was.", "In our tests the cohesive energies of 22 transition metals missed by 0.4 eV per atom on average, and a compound carries its elements' errors in proportion.", "The states at the Fermi level are averaged over about 0.1 eV.", "A label such as Sc1 counts that element's sites, in the structure's order.", "The formation energy is relative to hcp Sc (ferromagnetic in r²SCAN, unlike the real metal; the moments lower that metal by about 40 meV per Sc atom), ω-Zr (lower in r²SCAN than its usual form), bcc Nb and N₂ molecules.", "Our list of phases has no other structure of this formula, so none was compared."], "structure": {"cell": {"a": 5.476, "b": 3.162, "c": 5.529, "beta": 109.3}, "sites": [["Sc", "1a", 0, 0, 0], ["Sc", "1e", 0.5, 0.5, 0], ["Zr", "1f", 0, 0.5, 0.5], ["Nb", "1g", 0.5, 0, 0.5], ["N", "2m", 0.2522, 0, 0.7505], ["N", "2n", 0.2529, 0.5, 0.2504]], "relaxed_in": "r²SCAN", "before_relaxation": {"source": "a calculated one from the Alexandria database", "space_group": "P2/m", "cell": {"a": 5.508, "b": 3.176, "c": 5.567, "beta": 109.26}, "sites": [["Sc", "1a", 0, 0, 0], ["Sc", "1e", 0.5, 0.5, 0], ["Zr", "1f", 0, 0.5, 0.5], ["Nb", "1g", 0.5, 0, 0.5], ["N", "2m", 0.2526, 0, 0.7526], ["N", "2n", 0.2529, 0.5, 0.2491]]}}, "values": {"formation_energy_eV_per_atom": -1.905, "energy_above_hull_meV_per_atom": 85, "cohesive_energy_eV_per_atom": 6.82, "band_gap_eV": 0.0, "states_at_fermi_level_per_eV_per_atom": 0.33, "unenhanced_sommerfeld_coefficient_mJ_per_K2_per_mol_of_atoms": 0.78, "density_g_per_cm3": 6.07, "volume_Å3_per_atom": 11.29, "magnetic_order": "none", "dimensions_of_bonding": 3, "is_polar": false, "nearest_neighbours_Å": {"Sc–N": 2.23, "Nb–N": 2.24, "Zr–N": 2.25}, "neighbours": {"Sc1": "6 N at 2.25 Å, 6 Sc at 3.16 Å, 2 Nb at 3.18 Å and 4 Zr at 3.18 Å [ScN₆ octahedron]", "Sc2": "6 N (2 at 2.23 and 4 at 2.24 Å), 6 Sc at 3.16 Å, 2 Zr at 3.18 Å and 4 Nb at 3.18 Å [ScN₆ octahedron]", "Zr": "6 N (4 at 2.25 and 2 at 2.26 Å), 4 Nb at 3.16 Å, 2 Zr at 3.16 Å and 6 Sc at 3.18 Å [ZrN₆ octahedron]", "Nb": "6 N at 2.24 Å, 4 Zr at 3.16 Å, 2 Nb at 3.16 Å and 6 Sc at 3.18 Å [NbN₆ octahedron]", "N1": "1 Nb at 2.24 Å, 3 Sc (2 at 2.24 and 1 at 2.25 Å) and 2 Zr at 2.25 Å", "N2": "3 Sc (1 at 2.23 and 2 at 2.25 Å), 2 Nb at 2.24 Å and 1 Zr at 2.26 Å"}, "lowest_mixture_of_other_formulas": [{"formula": "ScNbN2", "space_group": "P6_3/mmc", "share_of_atoms": 0.5, "formation_energy_eV_per_atom": -1.874, "structure_is_by_analogy": true}, {"formula": "ScZrN2", "space_group": "P4/mmm", "share_of_atoms": 0.5, "formation_energy_eV_per_atom": -2.106, "structure_is_from": "OQMD"}], "energy_above_that_mixture_meV_per_atom": 85}, "notes_on_the_results": {"notes": ["Through its 6 N, Sc1 shares edges with 6 Sc, 4 Zr and 2 Nb, and corners with 6 Nb. Through its 6 N, Sc2 shares edges with 6 Sc, 2 Zr and 4 Nb, and corners with 6 Zr. Through its 6 N, Zr shares edges with 6 Sc, 2 Zr and 4 Nb, and corners with 6 Sc. Through its 6 N, Nb shares edges with 6 Sc, 4 Zr and 2 Nb, and corners with 6 Sc.", "No lower state came from starting with parallel or opposed spins."]}, "run_times": {"relaxation_and_ground_state": ["The learned potential PET-MAD, first guess at the structure, which DFT may not use (8 atoms): 13 s on 4 vCPUs (AMD EPYC).", "r²SCAN single point, 8 runs (8 atoms): from 5 s (336 k-points, light settings) to 15 s (336 k-points, spin-polarised, light settings) on 4 vCPUs (AMD EPYC), summing to 82 s.", "r²SCAN single point, 6 runs: from 10 s (8 atoms, 960 k-points) to 15 s (16 atoms, 196 k-points, spin-polarised, light settings) on 16 vCPUs (AMD EPYC), summing to 72 s.", "r²SCAN relaxation, 2 runs (8 atoms): 10 s (420 k-points, 5 steps) and 17 s (960 k-points, 4 steps) on 16 vCPUs (AMD EPYC).", "r²SCAN single point with band energies (8 atoms, 480 k-points, bands at 690 k-points): 9 s on 16 vCPUs (AMD EPYC).", "Together these used 35 vCPU-minutes."]}}